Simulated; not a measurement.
{"material": "amorphous Si₉₀Al₁₀ oxynitride with 67% N", "family": "silicate glasses and oxynitrides", "design": {"base": "Si", "second": "Al", "second_percent": 10, "third": null, "third_percent": 0, "fourth": null, "fourth_percent": 0, "nitrogen": 67}, "nominal_atomic_percent": {"Al": 4.06, "N": 39.77, "O": 19.59, "Si": 36.58}, "method": "One cell of this glass, which learned potentials quenched from the melt and DFT then relaxed. One cell's values scatter about the glass's. Springs kept the hot anions from pairing. So fast a quench leaves more disorder than a real glass has, and the composition may really crystallise or unmix. VASP then calculated the cells in r²SCAN+rVV10 at one k-point, without spin. A cell counts as relaxed if no force is over 0.15 eV/Å. A learned potential proposes how the ions follow a strain or a field, and directions in which it slides are pinned. That can leave one cell's modulus a fifth too high. The moduli are Voigt's averages, an upper bound. Neighbours are counted within 1.32 times the cation's usual distance to its three nearest anions, and their means are over the cations. The mean bond length averages each kind of bond's median. The formation energy is from the elements' crystals and molecules, whose runs had their own cutoff and k-meshes, with no correction. The electrons' responses are plain r²SCAN's. The spectrum is of independent electrons on a finer mesh, with the empty bands raised by HSE06's shift. Tauc's line is fitted where α is 30,000 to 200,000 per cm, and no gap is given where it ends well below the cells' lowest transitions. The index is at 633 nm, from ε∞ in a finite field, with that spectrum's dispersion.", "check_against_measurements": {"summary": "Against measurements on dense films and bulk glasses of oxides and oxynitrides, this method's mean error, and its root-mean-square error in a change, were: density 1% low and 5% (45 cases); Young's modulus 18% low and 21% (29 cases); index 1% high and 3% (34 cases); dielectric constant κ 3% low and 37% (76 cases); Tauc gap 13% low and 23% (31 cases, and 1 with no value). Over amorphous materials of all sorts, they were 1% high and 2% for 50 bond lengths, and 1% high and 13% for 53 coordination numbers. No formation energy or thermal conductivity was compared.", "properties": {"density": {"bar": "met", "least_change_taken_as_resolved": "12%"}, "Young's modulus": {"bar": "missed, with an error in a change of 21% (23% among films), against a bar of 11% and 64% for predicting no change", "least_change_taken_as_resolved": "26%"}, "refractive index": {"bar": "missed, with an error in a change of 4.1% among films, against a bar of 3.5% and 19% for predicting no change", "least_change_taken_as_resolved": "7%"}, "dielectric constant κ": {"bar": "missed, with an error in a change of 37% (45% among films), against a bar of 15% and 90% for predicting no change", "least_change_taken_as_resolved": "45%"}, "Tauc gap": {"bar": "missed, with an error in a change of 23%, against a bar of 9% and 39% for predicting no change", "least_change_taken_as_resolved": "26%"}, "mean bond length": {"bar": "missed, with an error in a change of 2.7% among films, against a bar of 2% and 22% for predicting no change", "least_change_taken_as_resolved": "4%"}, "mean coordination number": {"bar": "missed, with an error in a change of 13% (15% among films), against a bar of 10% and 69% for predicting no change", "least_change_taken_as_resolved": "17%"}}}, "atoms_in_the_cell": {"Al": 4, "N": 40, "O": 20, "Si": 37}, "density_g_per_cm3": 2.892, "youngs_modulus_gpa": 209.279, "mean_coordination": 3.976, "mean_bond_length_angstrom": 1.726, "formation_energy_ev_per_atom": -1.638, "bulk_modulus_gpa": 140.408, "shear_modulus_gpa": 83.606, "failures": [], "structure_from_the_learned_potential": {"cubic_cell_side_angstrom": 10.535, "positions_angstrom": {"Al": [[6.267, 0.9, 0.197], [8.552, 4.649, 8.076], [4.161, 5.066, 5.756], [9.641, 2.521, 4.063]], "N": [[0.009, 2.381, 2.358], [1.45, 6.696, 3.745], [7.67, 9.257, 5.32], [3.356, 8.852, 3.123], [6.995, 5.912, 2.306], [1.727, 5.888, 9.064], [9.437, 4.888, 6.356], [9.682, 5.021, 9.756], [7.143, 1.048, 9.201], [5.477, 3.688, 2.399], [4.732, 1.594, 0.659], [0.878, 7.478, 6.639], [9.789, 9.722, 7.096], [6.826, 5.502, 8.351], [9.273, 9.878, 9.818], [7.459, 8.57, 8.192], [3.424, 3.694, 4.674], [7.903, 7.341, 0.05], [3.017, 3.329, 1.868], [8.049, 3.79, 4.084], [1.473, 8.997, 8.782], [8.001, 0.912, 1.268], [7.094, 0.682, 6.557], [4.209, 5.287, 7.599], [1.776, 9.771, 5.417], [3.761, 9.505, 10.402], [6.565, 9.549, 0.43], [6.234, 10.463, 3.358], [0.616, 2.773, 5.216], [3.244, 0.884, 8.983], [1.709, 4.98, 6.436], [2.297, 1.259, 3.593], [5.583, 7.713, 3.915], [3.974, 5.867, 2.856], [8.046, 6.702, 4.818], [9.749, 6.726, 1.539], [5.314, 2.756, 7.893], [3.056, 1.503, 6.384], [9.551, 2.165, 10.23], [8.115, 8.595, 2.652]], "O": [[8.067, 3.555, 1.458], [10.12, 8.613, 4.546], [7.96, 3.061, 7.754], [10.084, 5.208, 3.713], [5.251, 7.666, 9.22], [0.634, 0.917, 8.688], [3.744, 9.397, 7.401], [8.604, 1.07, 4.178], [1.264, 3.328, 10.214], [5.86, 7.428, 6.574], [2.06, 0.943, 0.968], [5.742, 5.315, 5.068], [0.11, 3.288, 7.906], [4.208, 10.196, 4.944], [3.271, 6.753, 5.292], [1.19, 5.321, 1.278], [4.917, 4.185, 10.168], [5.094, 7.559, 1.288], [2.686, 3.344, 8.271], [10.096, 7.473, 9.147]], "Si": [[8.565, 0.852, 10.075], [2.514, 10.146, 3.916], [7.343, 10.009, 2.067], [5.408, 4.454, 8.546], [5.009, 9.297, 3.781], [1.608, 6.419, 5.513], [2.315, 2.384, 5.011], [7.883, 8.841, 9.814], [6.857, 1.925, 7.76], [1.761, 2.101, 2.114], [0.299, 3.932, 6.423], [7.331, 0.347, 4.834], [7.991, 9.671, 6.943], [3.922, 4.122, 3.113], [3.18, 10.355, 6.237], [3.031, 9.711, 8.842], [3.097, 7.133, 3.606], [5.129, 8.533, 0.044], [8.109, 7.122, 1.757], [8.815, 5.141, 4.8], [0.018, 9.948, 8.65], [6.361, 7.167, 8.101], [0.373, 5.986, 2.552], [0.814, 4.896, 10.254], [9.188, 2.385, 1.34], [3.437, 0.685, 0.133], [9.407, 6.559, 10.34], [2.609, 4.931, 7.929], [5.465, 6.619, 2.531], [8.55, 8.26, 4.312], [7.137, 4.173, 2.67], [0.337, 2.408, 9.224], [6.355, 6.798, 5.176], [0.328, 8.98, 5.948], [4.566, 3.252, 0.968], [1.001, 7.346, 8.389], [3.675, 2.125, 7.882]]}}, "structure_relaxed_by_dft": {"cubic_cell_side_angstrom": 10.519, "positions_angstrom": {"Al": [[6.258, 0.881, 0.177], [8.557, 4.648, 8.079], [4.156, 5.039, 5.748], [9.626, 2.514, 4.063]], "N": [[0.003, 2.396, 2.349], [1.475, 6.735, 3.737], [7.655, 9.26, 5.3], [3.349, 8.902, 3.174], [6.983, 5.901, 2.303], [1.723, 5.877, 9.046], [9.42, 4.9, 6.36], [9.676, 5.003, 9.766], [7.13, 1.036, 9.166], [5.469, 3.684, 2.402], [4.736, 1.574, 0.68], [0.884, 7.474, 6.632], [9.773, 9.705, 7.08], [6.822, 5.498, 8.342], [9.255, 9.86, 9.806], [7.434, 8.568, 8.172], [3.411, 3.665, 4.67], [7.889, 7.334, 0.054], [3.018, 3.305, 1.864], [8.067, 3.799, 4.07], [1.437, 8.974, 8.801], [7.994, 0.91, 1.24], [7.1, 0.709, 6.531], [4.209, 5.278, 7.589], [1.812, 9.731, 5.385], [3.738, 9.491, 10.403], [6.54, 9.529, 0.432], [6.23, 10.476, 3.339], [0.606, 2.754, 5.224], [3.233, 0.887, 8.969], [1.708, 4.973, 6.409], [2.246, 1.246, 3.569], [5.534, 7.696, 3.889], [3.963, 5.846, 2.855], [8.027, 6.709, 4.801], [9.735, 6.719, 1.544], [5.302, 2.75, 7.863], [3.078, 1.443, 6.347], [9.543, 2.171, 10.209], [8.098, 8.598, 2.642]], "O": [[8.041, 3.55, 1.453], [10.111, 8.625, 4.527], [7.953, 3.067, 7.76], [10.101, 5.244, 3.745], [5.23, 7.653, 9.2], [0.62, 0.919, 8.664], [3.687, 9.327, 7.433], [8.591, 1.068, 4.136], [1.283, 3.318, 10.206], [5.843, 7.42, 6.556], [2.04, 0.94, 0.958], [5.732, 5.303, 5.051], [0.106, 3.306, 7.903], [4.502, 10.053, 5.167], [3.284, 6.731, 5.3], [1.207, 5.329, 1.287], [4.919, 4.162, 10.151], [5.063, 7.529, 1.272], [2.669, 3.326, 8.213], [10.05, 7.443, 9.112]], "Si": [[8.559, 0.858, 10.035], [2.313, 10.112, 3.814], [7.33, 10.013, 2.058], [5.407, 4.444, 8.529], [5.016, 9.314, 3.821], [1.608, 6.418, 5.502], [2.302, 2.352, 5.019], [7.858, 8.83, 9.796], [6.846, 1.932, 7.738], [1.736, 2.121, 2.08], [0.293, 3.933, 6.414], [7.306, 0.361, 4.809], [7.97, 9.674, 6.925], [3.908, 4.109, 3.113], [3.269, 10.274, 6.192], [2.988, 9.698, 8.849], [3.139, 7.143, 3.626], [5.103, 8.518, 0.042], [8.093, 7.117, 1.761], [8.804, 5.157, 4.803], [0.002, 9.934, 8.636], [6.342, 7.16, 8.081], [0.392, 6.008, 2.559], [0.83, 4.892, 10.25], [9.163, 2.386, 1.327], [3.433, 0.689, 0.136], [9.384, 6.545, 10.328], [2.606, 4.924, 7.907], [5.448, 6.596, 2.511], [8.536, 8.265, 4.298], [7.128, 4.172, 2.672], [0.345, 2.411, 9.207], [6.331, 6.799, 5.154], [0.338, 8.973, 5.943], [4.568, 3.237, 0.973], [0.988, 7.33, 8.379], [3.666, 2.102, 7.843]]}}, "run_times": ["melt and quench on the learned potential PET-MAD-S 1.6 (with VASP's single points, to correct its pressure), 6 runs (98 to 101 atoms): 3,568 to 6,282 s each on 4 vCPUs (AMD EPYC, Intel Xeon).", "r²SCAN+rVV10 relaxation in VASP, 6 runs (98 to 101 atoms): 258 to 2,233 s each on 16 vCPUs (AMD EPYC).", "r²SCAN response to a field in VASP, 4 runs (101 atoms): 856 to 1,073 s each on 16 vCPUs (AMD EPYC).", "r²SCAN+rVV10 force constants in VASP, 4 runs (101 atoms): 381 to 895 s each on 16 vCPUs (AMD EPYC).", "r²SCAN+rVV10 elastic constants in VASP, 6 runs (98 to 101 atoms): 497 to 1,211 s each on 16 vCPUs (AMD EPYC, Intel Xeon).", "HSE06 levels in VASP, 4 runs (101 atoms): 73 to 126 s each on 16 vCPUs (AMD EPYC, Intel Xeon).", "r²SCAN optical spectrum in VASP, 4 runs (101 atoms): 332 to 552 s each on 16 vCPUs (AMD EPYC, Intel Xeon)."]}